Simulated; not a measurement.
{"formula": "Nb3AuN", "space_group": "Cmcm", "property": "Bader charges", "method": {"name": "r²SCAN, with Bader's analysis of the density", "program": "our DFT code", "known_error": "In our tests on over 100 crystals, our DFT code's and VASP's mean charges of an element differed by 0.01 e in the median, and by about 0.3 e at most, in perchlorates, where our DFT code's match a calculation with all the electrons."}, "notes": ["Sites are numbered by element in the order of the structure's list, and are given only where an element's atoms differ by 0.05 e or more.", "A Bader charge is not an oxidation state: in a salt it's usually smaller, and in an alloy it also counts how the atoms share the space.", "Our own script averages the atoms' charges, and gives any maximum of the density on a bond between two like atoms of a non-metal or metalloid to those atoms.", "Electrons between the atoms, as in an electride, count as an atom's unless the density has a maximum there.", "The values leave out spin–orbit coupling."], "structure": {"cell": {"a": 3.192, "b": 10.945, "c": 8.769}, "sites": [["Nb", "4c", 0, 0.0305, 0.25], ["Nb", "8f", 0, 0.375, 0.033], ["Au", "4c", 0, 0.751, 0.25], ["N", "4a", 0, 0, 0]], "relaxed_in": "r²SCAN", "starting_structure": "a calculated one from the Alexandria database"}, "values": {"mean_charges_e": {"Nb": 1.14, "Au": -1.61, "N": -1.8}, "charges_of_unlike_sites_e": {"Nb1": 0.98, "Nb2": 1.22}, "mean_basin_volumes_Å3": {"Nb": 14.6, "Au": 22.9, "N": 9.9}}, "ground_state": {"method": "r²SCAN", "program": "our DFT code", "energy_above_hull_meV_per_atom": 56, "magnetic_order": "none"}, "run_times": {"this_property": ["Our DFT code, r²SCAN single point with Bader charges (10 atoms, 648 k-points): 43 s on 4 vCPUs (Intel Xeon)."]}}